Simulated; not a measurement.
{"formula": "Ba5CmO6", "space_group": "C2/m", "property": "band gap", "method": {"name": "HSE06, without phonons or spin–orbit coupling", "program": "dft", "known_error": "In our tests HSE06 left no gap in two magnets that are measured to have one of about 1 eV or more."}, "notes": ["The calculation keeps the crystal's symmetry, so it could miss a gap that needs orbitals or charges to order, or atoms to pair.", "The remaining notes are on the crystal's structure and ground state.", "Nearly all the compounds of Cm from which the hull is built are copies of like elements' compounds, so a missing competing phase is likelier than usual.", "Without a U, r²SCAN can turn an insulating oxide or halide with moments into a metal.", "r²SCAN can choose the wrong magnetic order in a metal."], "caution": "The crystal's structure or ground state is in some doubt; see the notes after the results.", "values": {"band_gap_eV": 0.0}, "structure": {"cell": {"a": 6.653, "b": 11.54, "c": 6.618, "beta": 109.4}, "sites": [["Ba", "2a", 0, 0, 0], ["Ba", "4g", 0, 0.334, 0], ["Ba", "4h", 0, 0.167, 0.5], ["Cm", "2d", 0, 0.5, 0.5], ["O", "4i", 0.2803, 0, 0.7322], ["O", "8j", 0.224, 0.3521, 0.7261]], "relaxed_in": "r²SCAN", "starting_structure": "a guess, made by putting other elements into another crystal's structure, with its cell estimated from like compounds, by learned potentials and a fit to DFT's volumes"}, "ground_state": {"method": "r²SCAN", "program": "dft", "energy_above_hull_meV_per_atom": 15, "band_gap_eV": 0.0, "band_gap_with_spin_orbit_eV": 0.0, "magnetic_order": "antiferromagnetic", "kind_of_order_is_decided_in_this_method": false}, "notes_on_the_results": {"notes": ["The remaining notes are on the crystal's structure and ground state.", "The magnetic order is undecided, since the lowest states are too close to rank with confidence.", "The ground state's Fermi level lies about 0.7 eV above a gap of about 1.9 eV, with 2 electrons between them for every 24 atoms."]}, "run_times": {"this_property": ["HSE06 single point with band energies, 2 runs (24 atoms, 32 k-points, bands at 8 k-points, spin-polarised): 6.2 to 12 min each on 32 vCPUs.", "PBEsol+U single point, 3 runs (24 atoms, 9 k-points, spin-polarised): 19 to 28 s each on 4 vCPUs (Intel Xeon), summing to 72 s.", "PBEsol+U search for the lowest filling of the orbitals (24 atoms, 9 k-points, spin-polarised, light settings): 23 s on 4 vCPUs (Intel Xeon).", "Together these used 9.6 vCPU-hours."]}}